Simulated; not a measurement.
{"formula": "Co2CrGe", "space_group": "P4/mmm", "property": "magnetic ground state among collinear orders", "method": {"name": "r²SCAN", "program": "dft", "known_error": "On metals of V to Ni other than oxides and halides in our tests, it told rightly whether a magnet has a net moment or is an antiferromagnet in 82 of 96, made strong magnets' net moments 14% too large on average, and gave moments to 13 of 22 that have no magnetic order. Its competing phases and elements may have used any of our builds. Put on one zero, their energies agreed within 0.13 meV per atom in nine of ten, but about one magnetic run in fifty ended in another state."}, "notes": ["The moments are spins alone, and a site's is that within a sphere whose radius is about 0.4 of its atom's shortest bond.", "The polarisation is averaged over about 0.1 eV.", "Moments that are too large can reverse the polarisation's sign, as they do in iron.", "r²SCAN puts the magnetic metals Cr, Fe and Co too low in energy beside many of their compounds, so one that has been made can seem unstable, most of all where that element is among its competing phases.", "In our tests r²SCAN made most magnetic metals' net moments too large, a few by over half. A weak moment can be several times too large, and even a large one may not be real."], "caution": "Some of these results are doubtful; see the notes after them.", "structure": {"cell": {"a": 3.954, "c": 2.958}, "sites": [["Co", "2e", 0, 0.5, 0.5], ["Cr", "1a", 0, 0, 0], ["Ge", "1c", 0.5, 0.5, 0]], "relaxed_in": "r²SCAN", "starting_structure": "a calculated one from the Open Quantum Materials Database"}, "values": {"magnetic_order": "ferromagnetic", "kind_of_order_is_decided_in_this_method": true, "net_moment_μB_per_formula_unit": 4.01, "magnetisation_T": 1.01, "site_moments_μB": {"Co": 1.01, "Cr": 2.16, "Ge": -0.06}, "spin_polarisation_at_fermi_level_percent": 95, "list_of_orders": [{"order": "parallel spins", "energy_meV_per_magnetic_atom": 0}, {"order": "spins opposed in 1/4 of the Co–Cr pairs at 2.47 Å, 1/4 of the Co–Co pairs at 2.80 Å and half at 2.96 Å (1.3 μB on Co)", "energy_meV_per_magnetic_atom": 92}, {"order": "spins opposed in 1/4 of the Co–Cr pairs at 2.47 Å, half of the Co–Co pairs at 2.80 Å and none at 2.96 Å (1.3 μB on Co)", "energy_meV_per_magnetic_atom": 98}]}, "ground_state": {"method": "r²SCAN", "program": "dft", "energy_above_hull_meV_per_atom": 86}, "notes_on_the_results": {"notes": ["By their coarse meshes of k-points, the list's energies can be several meV off.", "The crystal lies 86 meV per atom above another structure of this formula, one from the Materials Project in space group Fm-3m.", "This is the lowest state found from 11 collinear starts. The list's distances and energies, per Co or Cr atom, are from rougher runs with fewer k-points, on the structure relaxed from parallel spins. With the two compared states relaxed and with the full k-points, the best other state of short period (spins opposed in 1/4 of the Co–Cr pairs at 2.47 Å, half of Co–Co at 2.80 Å and none at 2.96 Å) lies 80 meV per Co or Cr atom higher. An order that turns over less often, as with two layers up and two down, or unevenly, as with one spin in four, lies closer to parallel spins, at +73 meV per Co or Cr atom with the full k-points, but isn't counted as the best other state. The list leaves out further states, from +160 up.", "It isn't a half-metal: the minority spin has a gap of 0.84 eV, but the Fermi level lies 0.24 eV below it."]}}